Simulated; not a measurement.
{"formula": "Y6CSe3S2", "space_group": "C2/m", "property": "band gap", "method": {"name": "HSE06, without phonons or spin–orbit coupling", "program": "dft", "known_error": "In our tests HSE06 closed several narrow gaps, of up to 0.3 eV, and an optical one of 0.75 eV. A zero can also be false where the real crystal has a lower symmetry."}, "notes": ["The calculation keeps the crystal's symmetry, so it could miss a gap that needs orbitals or charges to order, or atoms to pair."], "values": {"band_gap_eV": 0.0}, "structure": {"cell": {"a": 6.796, "b": 11.758, "c": 6.935, "beta": 109.03}, "sites": [["Y", "4i", 0.2337, 0, 0.781], ["Y", "8j", 0.2253, 0.1537, 0.2155], ["C", "2a", 0, 0, 0], ["Se", "2d", 0, 0.5, 0.5], ["Se", "4h", 0, 0.1725, 0.5], ["S", "4g", 0, 0.3339, 0]], "relaxed_in": "r²SCAN", "starting_structure": "a calculated one from the Alexandria database"}, "ground_state": {"method": "r²SCAN", "program": "dft", "energy_above_hull_meV_per_atom": 0, "band_gap_eV": 0.0, "magnetic_order": "none"}, "run_times": {"this_property": ["HSE06 single point with band energies (12 atoms, 63 k-points, bands at 11 k-points): 28 s on 16 vCPUs (AMD EPYC)."]}}